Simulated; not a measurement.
{"formula": "Y4UP5", "space_group": "Immm", "property": "Bader charges", "method": {"name": "r²SCAN, with Bader's analysis of the density", "program": "our DFT code", "known_error": "In our tests on over 100 crystals, our DFT code's and VASP's mean charges of an element differed by 0.01 e in the median, and by about 0.3 e at most, in perchlorates, where our DFT code's match a calculation with all the electrons."}, "notes": ["Sites are numbered by element in the order of the structure's list, and are given only where an element's atoms differ by 0.05 e or more.", "A Bader charge is not an oxidation state: in a salt it's usually smaller, and in an alloy it also counts how the atoms share the space.", "Our own script averages the atoms' charges, and gives any maximum of the density on a bond between two like atoms of a non-metal or metalloid to those atoms.", "Electrons between the atoms, as in an electride, count as an atom's unless the density has a maximum there.", "The values leave out spin–orbit coupling.", "The remaining notes are on the crystal's structure and ground state.", "A partly filled 5f shell has several states in r²SCAN, and a calculation can end in one that is up to 0.1 eV per atom above the lowest, with another gap and another ranking of the magnetic orders. In our tests, r²SCAN's volumes for metals with moments on uranium ran from 4% too small to 7% too large.", "DFT can miss strong correlation in the 5f bands of uranium, so the real states at the Fermi level may be quite different.", "r²SCAN can give a metal moments that are too large, or that the real one lacks, and can choose the wrong order."], "caution": "The crystal's structure or ground state is in some doubt; see the notes after the results.", "structure": {"cell": {"a": 4.005, "b": 5.678, "c": 20.128}, "sites": [["Y", "4i", 0, 0, 0.2014], ["Y", "4i", 0, 0, 0.399], ["U", "2a", 0, 0, 0], ["P", "2d", 0.5, 0, 0.5], ["P", "4j", 0.5, 0, 0.0989], ["P", "4j", 0.5, 0, 0.2999]], "relaxed_in": "r²SCAN", "starting_structure": "a calculated one from the Alexandria database"}, "values": {"mean_charges_e": {"Y": 1.84, "U": 1.75, "P": -1.82}, "charges_of_unlike_sites_e": {"P1": -1.78, "P2": -1.76, "P3": -1.89}, "mean_basin_volumes_Å3": {"Y": 15.1, "U": 20.8, "P": 29.5}}, "ground_state": {"method": "r²SCAN", "program": "our DFT code", "energy_above_hull_meV_per_atom": 2, "magnetic_order": "antiferromagnetic"}, "notes_on_the_results": {"notes": ["The remaining notes are on the crystal's structure and ground state.", "The ground state's moments on uranium are the spins alone, without the orbital moments that spin–orbit coupling brings. The real moments on uranium, and their order, may be quite different, and in many such metals they vanish."]}, "run_times": {"this_property": ["Our DFT code, r²SCAN single point with Bader charges (20 atoms, 196 k-points, spin-polarised): 74 s on 16 vCPUs (Intel Xeon)."]}}